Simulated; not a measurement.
{"formula": "SrRhN", "space_group": "P4_2/mmc", "property": "band gap", "method": {"name": "HSE06, without phonons or spin–orbit coupling", "program": "dft", "known_error": "In our tests HSE06 closed several narrow gaps, of up to 0.3 eV, and an optical one of 0.75 eV. A zero can also be false where the real crystal has a lower symmetry."}, "notes": ["The calculation keeps the crystal's symmetry, so it could miss a gap that needs orbitals or charges to order, or atoms to pair."], "values": {"band_gap_eV": 0.0}, "structure": {"cell": {"a": 3.765, "c": 7.783}, "sites": [["Sr", "2e", 0, 0, 0.25], ["Rh", "2b", 0.5, 0.5, 0], ["N", "2c", 0, 0.5, 0]], "relaxed_in": "r²SCAN", "starting_structure": "a calculated one from the Open Quantum Materials Database"}, "ground_state": {"method": "r²SCAN", "program": "dft", "energy_above_hull_meV_per_atom": 0, "band_gap_eV": 0.0, "magnetic_order": "none"}, "run_times": {"this_property": ["HSE06 single point with band energies (6 atoms, 128 k-points, bands at 1 k-point): 12 s on 16 vCPUs (AMD EPYC).", "HSE06 single point (6 atoms, 128 k-points): 14 s on 16 vCPUs (AMD EPYC).", "Together these used 6.9 vCPU-minutes."]}}